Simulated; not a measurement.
{"fragment": "CH3CHOH", "formula": "C2H5O", "covered_by": "hfac*, 3 in the cell, or 1.9 a nm²", "abbreviations": {"hfac": "hexafluoroacetylacetonate, C5HO2F6"}, "face": "Ir(111)", "about": "Part of a network of reactions for the thermal atomic layer deposition of Ir on itself. The slab was cut from the crystal at rev-vdW-DF2's lattice (a = 3.859 Å), and is 11.1 Å thick, with its lowest 67% of atoms held. In rev-vdW-DF2's tests of this slab with Cl, CO and an adatom, a finer k-mesh than the energies' moved an energy of adsorption by up to 0.02 eV (1.0%), a wider cell (where the site was the same) by 0.05 eV (2.3%), and more held layers by 0.06 eV (2.9%), where the percentages are of those energies' mean size.", "method": "Plane-wave PAW DFT in our DFT code. rev-vdW-DF2 made the structures and vibrations, from starts that learned potentials proposed, and r²SCAN+rVV10, optB88-vdW and RPBE are single points on those structures. optB88-vdW is close kin to rev-vdW-DF2, so their agreement shows little. RPBE has no dispersion, so it binds large fragments too weakly, to the slab and to each other. A star marks what is adsorbed. Energies are electronic, with no zero-point energy unless they say so. PET-MAD ran with D3 dispersion. The slab is Ir150, with its lowest 100 atoms held, in a cell of 1.61 nm² by 30 Å, with a dipole correction. Its k-mesh is 2×2 shifted for structures and 3×3 shifted for energies, which are extrapolated from a Gaussian smearing of 0.2 eV. Each energy had a search for lower electronic states. rev-vdW-DF2's also tested for a magnet, and the other methods have spin only where it found one. In a bond or a structure the slab's atoms are marked (s) and the layer's (l), and z is from the slab's highest atom under the layer alone. Atoms count as bonded within 1.22 times the sum of their covalent radii plus 0.1 Å, and hollows of different stacking aren't told apart. Wavenumbers are with the slab held still, so by the reduced mass the stretch of a bond to one of its atoms is too low, by up to about half where that atom is much the lighter. The layer is held still too, so the stretch of a heavy atom's bond to one of its light atoms can be several times too low. The layer's copies are spectators, and whatever the equation names is added to them. Every structure has that same count, which stay whole on the slab but are arranged anew, and its energy is taken against the layer alone, as its own search arranged it, which needn't be the lowest way. What is added can squeeze the spectators into the rest of a small cell, which can cost more than on a wide face at this coverage. Only a metal atom that is added, bare or in a complex, may bond to spectators, and not if one of its ligands is their like. Any other bond to one counts as another species, and so as another step. Whether such a layer would form, or last at a process's temperature, isn't tested here.", "the_layer_alone_in_rev-vdW-DF2": {"copies_by_their_bonds": {"C to 1 Ir (×2); O to 1 Ir (×2)": 3}}, "known_errors": ["Against 9 binding energies of H, O and small molecules on Ru, Rh and Ir, derived from measurements, the mean absolute error was 0.33 eV (29% of the mean size) in rev-vdW-DF2, 0.49 (43%) in r²SCAN+rVV10, 0.33 (29%) in optB88-vdW and 0.29 (25%) in RPBE. In rev-vdW-DF2, all of them were too strong. RPBE's error is mostly that of NH₃ and two alkanes, which it binds too weakly or not at all. In rev-vdW-DF2, 7 differences between them of over 0.2 eV (0.61 on average) were 25% off, and 100% had the right sign. So rev-vdW-DF2 missed our pass mark (0.2 eV and 25%, with differences under 50% off and 85% right in sign). Trends between faces are barely tested. No measured case had a halogen, a precursor or a large ligand, or was on Mo or a compound.", "That check is of clean faces. Among spectators only two values were checked, water's binding among O on Ru and CO's barrier to burning among O on Rh (with 0.44 of a layer, against the measured 0.5), and the mean absolute error was 0.18 eV (20% of the mean size) in rev-vdW-DF2, 0.33 (37%) in r²SCAN+rVV10, 0.18 (21%) in optB88-vdW and 0.27 (30%) in RPBE. These are too few for a pass.", "A lower arrangement may exist. A fragment that is no step's reactant has seldom had such a start.", "Of 161 random states and tops on covered faces, a search twice as long from another seed found one lower by over 0.1 eV for 29 (18%), by 1.12 eV at most, and only a higher one for 25. It found one for 1 of the 2 that had none.", "In 14 random cases with no spin in the narrower cells, VASP's r²SCAN+rVV10 gave the saddles' heights over their two ends within 0.008 eV of this program's on average (1.0% of their mean size), and 0.04 eV at worst."], "search": "The learned potential PET-MAD relaxed 73 starts, and then 32 changes to the lowest. Some were set aside, as it bonded to a spectator (6 starts). Another learned potential relaxed the lowest again. DFT relaxed 4 of the proposed structures.", "reaction": "2 CH4(g) + H2O(g) → CH3CHOH* + 2.5 H2(g)", "its_energy_eV": {"covered": {"rev-vdW-DF2": 1.11, "r²SCAN+rVV10": 0.96, "optB88-vdW": 1.07, "RPBE": 3.01, "range": "2.05 eV, 133% of their mean size (0.15 eV without RPBE)", "signs": "agree"}, "clean": {"rev-vdW-DF2": 1.14, "r²SCAN+rVV10": 1.11, "optB88-vdW": 1.12, "RPBE": 2.34}}, "rise_from_the_clean_face_eV": {"rev-vdW-DF2": -0.02, "r²SCAN+rVV10": -0.15, "optB88-vdW": -0.05, "RPBE": 0.68, "range": "0.83 eV, 369% of their mean size (0.13 eV without RPBE)", "signs": "differ, but only by RPBE's"}, "in_rev-vdW-DF2": {"bonded": "C to 1 Ir; O to 1 Ir", "bonded_on_the_clean_face": "C to 1 Ir; O to 1 Ir", "bonds_to_the_slab_Å": {"C5–Ir(s)": [2.12], "O7–Ir(s)": [2.19]}, "own_bonds_Å": {"C1–H2": 1.1, "C1–H3": 1.1, "C1–H4": 1.09, "C1–C5": 1.51, "C5–H6": 1.1, "C5–O7": 1.47, "O7–H8": 1.02}, "bader_charge_e": 0.07, "bader_charges_e": {"C1": 0.02, "H2": 0.02, "H3": 0.05, "H4": 0.04, "C5": 0.28, "H6": 0.05, "O7": -0.99, "H8": 0.6}, "work_function_eV": {"the_layer_alone": 6.14, "with_it": 5.86}, "wavenumbers_cm-1": "117 155 192 234 238 340 460 517 764 929 999 1008 1056 1149 1266 1349 1409 1424 1435 2812 2917 2930 3043 3084", "to_the_nearest_spectators_Å": ["H8–O(l) 1.66", "H3–F(l) 2.29", "H4–F(l) 2.48"], "structure_Å": "C1 0.00 0.00 3.10; H2 -0.40 0.33 4.08; H3 0.98 0.46 2.95; H4 0.12 -1.09 3.13; C5 -0.98 0.35 2.02; H6 -1.96 -0.12 2.20; O7 -1.28 1.79 2.03; H8 -0.37 2.23 2.16; Ir(s) -0.39 -0.12 0.03; Ir(s) -1.72 2.24 -0.07; O(l) 1.21 2.68 1.89; F(l) 3.27 0.62 2.86; F(l) -0.16 -3.27 4.27"}, "notes": ["Some of the clean face's values are from a cell of another width."], "run_times": ["a search for a fragment's layers with the learned potential PET-MAD (234 atoms): 5,997 s on 16 vCPUs (AMD EPYC).", "anneals by molecular dynamics, and relaxations with a learned potential, and not DFT (192 atoms): 169 s on one shared H100.", "relaxations with a learned potential, and not DFT, 2 runs (192 to 200 atoms): 2 to 3 s each on one shared H100.", "rev-vdW-DF2 relaxation of a slab in our DFT code, 8 runs (192 to 200 atoms): 298 to 725 s each on 16 vCPUs (AMD EPYC).", "a run of our DFT code that needed more memory, 3 runs (192 to 200 atoms): 425 to 481 s each on 16 vCPUs (AMD EPYC, Intel Xeon).", "a run of our DFT code that needed more memory (192 atoms): 1,212 s on 32 vCPUs (AMD EPYC).", "rev-vdW-DF2 single point on a slab in our DFT code, with a search for lower electronic states (192 atoms): 1,584 s on 60 vCPUs (Intel Xeon).", "a search for a fragment's poses with the learned potential PET-MAD (158 atoms): 856 s on 16 vCPUs (AMD EPYC).", "a search for a fragment's poses among spectators with the learned potential PET-MAD (200 atoms): 1,248 s on 16 vCPUs (Intel Xeon).", "rev-vdW-DF2 single point on a slab in our DFT code, with a search for lower electronic states, 2 runs (192 to 200 atoms): 1,171 to 1,837 s each on 32 vCPUs (AMD EPYC, Intel Xeon).", "r²SCAN+rVV10 single point on a slab in our DFT code, with a search for lower electronic states, 2 runs (192 to 200 atoms): 1,039 to 2,008 s each on 16 vCPUs (AMD EPYC, Intel Xeon).", "optB88-vdW single point on a slab in our DFT code, with a search for lower electronic states, 2 runs (192 to 200 atoms): 352 to 357 s each on 16 vCPUs (AMD EPYC).", "RPBE single point on a slab in our DFT code, with a search for lower electronic states, 2 runs (192 to 200 atoms): 216 to 304 s each on 16 vCPUs (AMD EPYC).", "rev-vdW-DF2 single point on a slab in our DFT code, with a search for lower electronic states (192 atoms): 203 s on 16 vCPUs (AMD EPYC).", "rev-vdW-DF2 force constants of an adsorbate by finite differences in our DFT code, 2 runs (200 atoms): 1,873 to 2,316 s each on 16 vCPUs (Intel Xeon)."]}